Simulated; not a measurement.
{"formula": "KTl3Cl4", "space_group": "Cmmm", "property": "relaxed structure and formation energy", "method": {"name": "r²SCAN+rVV10", "program": "our DFT code"}, "notes": ["A learned potential took the relaxation's first steps, and DFT finished it. No distortion of lower symmetry was looked for, except any that an order of spins or orbitals brings, so the crystal may be unstable against one.", "The values with spin–orbit coupling rest on a further run, with no atom moved. All the others leave it out. In our tests on six compounds, our DFT code and VASP differed by 0.01 eV per atom on average in the coupling's effect on the formation energy.", "The hull is built from a list of measured and predicted phases of these elements, in the same method. Most of those were relaxed by a learned potential and then loosely by DFT, which in a few left the potential's cell as it was.", "Without spin–orbit coupling, which lowers free atoms of Tl, Pb, Bi and Po, the cohesive energy is too high.", "A label such as Tl1 counts that element's sites, in the structure's order.", "The formation energy is relative to bcc K, hcp Tl and Cl₂ molecules.", "Our list of phases has no other structure of this formula, so none was compared.", "Without spin–orbit coupling, the gap in r²SCAN+rVV10 of a halide of Tl or Pb is typically about 10% too narrow.", "With spin–orbit coupling a gap in r²SCAN+rVV10 is usually too narrow, so it needn't be nearer the real one than the gap without."], "values": {"formation_energy_eV_per_atom": -1.453, "energy_above_hull_meV_per_atom": 29, "cohesive_energy_eV_per_atom": 3.11, "band_gap_eV": 2.7, "gap_is_direct": false, "least_direct_gap_eV": 2.72, "density_g_per_cm3": 5.19, "volume_Å3_per_atom": 31.75, "magnetic_order": "none", "formation_energy_with_spin_orbit_eV_per_atom": -1.387, "band_gap_with_spin_orbit_eV": 2.41, "least_direct_gap_with_spin_orbit_eV": 2.43, "dimensions_of_bonding": 3, "is_polar": false, "nearest_neighbours_Å": {"K–Cl": 3.11, "Tl–Cl": 3.17}, "neighbours": {"K": "6 Cl (2 at 3.11 and 4 at 3.12 Å) [KCl₆ octahedron]", "Tl1": "6 Cl (4 at 3.21 and 2 at 3.22 Å) [TlCl₆ octahedron]", "Tl2": "6 Cl at 3.17 Å [TlCl₆ octahedron]", "Cl1": "2 K at 3.12 Å and 4 Tl (2 at 3.17 and 2 at 3.21 Å)", "Cl2": "1 K at 3.11 Å and 5 Tl (4 at 3.17 and 1 at 3.22 Å)"}, "lowest_mixture_of_other_formulas": [{"formula": "TlCl", "space_group": "Pm-3m", "share_of_atoms": 0.75, "formation_energy_eV_per_atom": -1.214, "structure_is_from": "the Materials Project"}, {"formula": "KCl", "space_group": "Fm-3m", "share_of_atoms": 0.25, "formation_energy_eV_per_atom": -2.288, "structure_is_from": "the Materials Project"}], "energy_above_that_mixture_meV_per_atom": 29}, "structure": {"cell": {"a": 8.995, "b": 12.664, "c": 4.46}, "sites": [["K", "2a", 0, 0, 0], ["Tl", "2b", 0.5, 0, 0], ["Tl", "4f", 0.25, 0.25, 0.5], ["Cl", "4h", 0.2428, 0, 0.5], ["Cl", "4i", 0, 0.2459, 0]], "relaxed_in": "r²SCAN+rVV10", "before_relaxation": {"source": "a calculated one from the Alexandria database", "space_group": "Cmmm", "cell": {"a": 9.163, "b": 12.947, "c": 4.58}, "sites": [["K", "2a", 0, 0, 0], ["Tl", "2b", 0.5, 0, 0], ["Tl", "4f", 0.25, 0.25, 0.5], ["Cl", "4h", 0.2443, 0, 0.5], ["Cl", "4i", 0, 0.2466, 0]]}}, "notes_on_the_results": {"notes": ["Through its 6 Cl, Tl1 shares edges with 10 Tl. Through its 6 Cl, Tl2 shares edges with 8 Tl, and corners with 6 Tl (Tl–Cl–Tl 178°). That count leaves out K.", "The relaxed crystal is itself among the listed phases, one from Alexandria.", "No moments survive from a start with parallel spins.", "The band gap is indirect, from Γ to the zone-boundary point k = (0, 1, 0.5). The least direct gap lies at the zone-boundary point k = (0, 1, 0.5). Here k is in the reciprocal axes of the conventional cell."], "on_the_method": {"known_error": "On compounds with a large volume per atom in our tests, it missed measured formation enthalpies by 0.06 eV per atom and volumes by 1.7% on average. Its competing phases and elements may have used any of our builds. Put on one zero, their energies agreed within 0.13 meV per atom in nine of ten, but about one magnetic run in fifty ended in another state."}}, "run_times": {"relaxation_and_ground_state": ["The learned potential PET-MAD, first guess at the structure, which DFT may not use (8 atoms): 13 s on 4 vCPUs (AMD EPYC).", "Our DFT code, r²SCAN+rVV10 single point, 2 runs (8 atoms, 32 k-points): 9 s and 17 s (spin-polarised) on 4 vCPUs (Intel Xeon).", "Our DFT code, r²SCAN+rVV10 relaxation (8 atoms, 32 k-points, 5 steps): 19 s on 4 vCPUs (Intel Xeon).", "Our DFT code, r²SCAN+rVV10 relaxation (8 atoms, 144 k-points, 4 steps): 10 s on 16 vCPUs (Intel Xeon).", "Our DFT code, r²SCAN+rVV10 single point with band energies, 2 runs (8 atoms, 45 k-points): 8 s (bands at 17 k-points) and 13 s (bands at 63 k-points) on 4 vCPUs (Intel Xeon).", "Our DFT code, r²SCAN+rVV10+SOC single point with band energies, 2 runs (8 atoms, 32 k-points): 8 s (bands at 10 k-points) and 12 s (with a search for the band edges over many further k-points) on 16 vCPUs (Intel Xeon).", "Together these used 13 vCPU-minutes."]}}